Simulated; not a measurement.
{"formula": "AgP15", "space_group": "P-1", "property": "large polarons", "method": {"name": "r²SCAN+rVV10, by Fröhlich's model and Feynman's solution of it, from the band masses, the Born charges and the vibrations at Γ, with the response to a field in r²SCAN", "program": "dft", "known_error": "In our tests on six simple semiconductors and halides, the electrons' coupling lay within 20% of the value that follows from measurements in five (listed by Devreese, arXiv:cond-mat/0004497) and was half of it in CuCl (whose measured phonon we took from memory), and holes, edges of d or f bands and compounds of Pb, Bi or Po weren't tested."}, "notes": ["Masses are in electron masses, at the polar phonons' energy from each band edge, and α is the Fröhlich coupling. The model leaves out short-range forces, which can trap a carrier whatever its α.", "Here k is in the reciprocal vectors of the cell that is given.", "The remaining notes are on the crystal's structure and ground state.", "The gap in r²SCAN+rVV10 is typically 20 to 30% too narrow, by our tests."], "caution": "Some of these results are doubtful; see the notes after them.", "values": {"electron_frohlich_coupling": null, "electron_polaron_binding_meV": null, "electron_polaron_mass_m_e": null, "hole_frohlich_coupling": null, "hole_polaron_binding_meV": null, "hole_polaron_mass_m_e": null, "mean_longitudinal_polar_phonon_meV": null}, "structure": {"cell": {"a": 6.986, "b": 8.995, "c": 11.19, "alpha": 100.17, "beta": 99.13, "gamma": 106.04}, "sites": [["Ag", "2i", 0.1678, 0.2753, 0.5006], ["P", "2i", 0.0398, 0.8372, 0.3475], ["P", "2i", 0.0568, 0.4526, 0.2275], ["P", "2i", 0.1099, 0.2362, 0.8538], ["P", "2i", 0.1206, 0.6518, 0.6434], ["P", "2i", 0.1682, 0.8271, 0.0722], ["P", "2i", 0.1813, 0.4949, 0.9027], ["P", "2i", 0.1966, 0.0772, 0.1479], ["P", "2i", 0.2447, 0.6856, 0.3464], ["P", "2i", 0.2684, 0.0797, 0.3506], ["P", "2i", 0.2797, 0.8825, 0.7758], ["P", "2i", 0.3668, 0.5487, 0.6286], ["P", "2i", 0.4112, 0.7758, 0.2101], ["P", "2i", 0.4591, 0.5674, 0.8263], ["P", "2i", 0.449, 0.9979, 0.651], ["P", "2i", 0.4857, 0.177, 0.095]], "relaxed_in": "r²SCAN+rVV10", "starting_structure": "a calculated one from the Materials Project"}, "ground_state": {"method": "r²SCAN+rVV10", "program": "dft", "energy_above_hull_meV_per_atom": 6, "magnetic_order": "none"}, "notes_on_the_results": {"notes": ["A polar vibration is so soft that the coupling depends on small errors in the forces. The lowest polar one lies at 55 cm⁻¹, and its kinetic energy is 67% P and 33% Ag. Adding (2.5 meV)² to the square of each vibration's energy changes the coupling by more than our limit of 8%.", "ε∞ is 10.06 and ε₀ is 10.6, and 1/ε∞ − 1/ε₀, as a mean over directions, is 0.00527. The longitudinal polar modes that screen most lie between 8 and 38 meV. One mean stands for them only roughly. Of all this, only ε∞ counts as a value.", "Electrons, at the zone-boundary point k = (0.5, −0.5, 0): the conductivity mass is 0.75, and α uses ⟨√m⟩² = 0.81. Summed over the polar modes, α is 0.15, and with a mean phonon of 14 meV the length √(ħ/2mω) is 18.5 Å. The polaron is bound by 2.1 meV, and its mass is 0.77. With the band's anisotropy, the coupling is taken to add to the polaron's mass as α = 0.18 would in a round band. By direction and band, the masses run from about 0.48 to 1.8 or more, so one mass stands for them only roughly. None of these numbers for the electrons counts as a value, since they rest on that soft vibration.", "Holes, at a point near k = (0.03, 0.33, 0.35): the conductivity mass is 0.66, and α uses ⟨√m⟩² = 0.80. Summed over the polar modes, α is 0.17, and with a mean phonon of 13 meV the length √(ħ/2mω) is 19.4 Å. The polaron is bound by 2.2 meV, and its mass is 0.68. With the band's anisotropy, the coupling is taken to add to the polaron's mass as α = 0.20 would in a round band. By direction and band, the masses run from about 0.37 to 3.7 or more, so one mass stands for them only roughly. None of these numbers for the holes counts as a value, since they rest on that soft vibration.", "With so narrow a calculated gap, ε∞ and a light band's mass can be far off, and the polarons' values with them."]}, "run_times": {"this_property": ["r²SCAN+rVV10 finite-difference Γ-point phonons with their ground state (32 atoms, 48 k-points): 26 min on 16 vCPUs (Intel Xeon).", "r²SCAN DFPT permittivity and Born charges with their ground state (32 atoms, 48 k-points, further k-points of its own for the field's response): 3.0 min on 16 vCPUs (AMD EPYC).", "r²SCAN+rVV10 single point with band energies, 3 runs (32 atoms, 18 k-points): from 12 s (bands at 1 k-point) to 99 s (bands at 393 k-points) on 16 vCPUs (Intel Xeon), summing to 2.7 min.", "Together these used 8.3 vCPU-hours."]}}